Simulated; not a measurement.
{"formula": "Na2PtO3", "space_group": "C2/c", "property": "electric field gradients and quadrupole couplings", "method": {"name": "r²SCAN", "program": "dft", "known_error": "In our tests on 74 crystals, 83 quadrupole couplings of various elements lay typically 10% from the measured ones, and within 25% four times in five, though small ones can be far off."}, "notes": ["The gradients are for atoms at rest. Vzz is the tensor's principal value of largest size. A coupling is the size of eQVzz/h, for the isotope's tabulated quadrupole moment Q (Stone, IAEA, INDC(NDS)-0833, 2021). A site's number counts its element's sites in the structure's order.", "Spin–orbit coupling is left out, which can move the gradients at and beside Pt. In our tests it moved some heavy elements' by next to nothing, and Bi's in Bi₂Se₃ by over half.", "The remaining notes are on the crystal's structure and ground state.", "A real form can lie above another if it is made at high pressure or temperature. DFT can also misrank two forms, as r²SCAN puts rutile above anatase, and hcp Co above bcc.", "In our tests on compounds of Rh, Ir, Pd, Pt or Au with oxygen or a halogen, the gap in r²SCAN was typically 30 to 50% narrower than HSE06's, which may itself be too wide."], "caution": "Some of these results are doubtful; see the notes after them.", "structure": {"cell": {"a": 5.432, "b": 9.411, "c": 10.655, "beta": 99.92}, "sites": [["Na", "4c", 0.25, 0.25, 0], ["Na", "4e", 0, 0.5848, 0.25], ["Na", "8f", 0.239, 0.4202, 0.4999], ["Pt", "4e", 0, 0.2506, 0.25], ["Pt", "4e", 0, 0.9176, 0.25], ["O", "8f", 0.1037, 0.0843, 0.1454], ["O", "8f", 0.1451, 0.2354, 0.6453], ["O", "8f", 0.1449, 0.4043, 0.1455]], "relaxed_in": "r²SCAN", "starting_structure": "a measured one from the Crystallography Open Database"}, "values": {"sites": {"Na1": {"Vzz_1e21_V_per_m2": -1.85, "asymmetry": 0.04, "Vzz_axis": "towards a neighbouring O", "isotope": "23Na", "quadrupole_coupling_size_MHz": 4.65, "highest_NQR_line_MHz": 2.33}, "Na2": {"Vzz_1e21_V_per_m2": 1.07, "asymmetry": 0.0, "Vzz_axis": "at 61° to its shortest bond (to O)", "isotope": "23Na", "quadrupole_coupling_size_MHz": 2.68, "highest_NQR_line_MHz": 1.34}, "Na3": {"Vzz_1e21_V_per_m2": -1.06, "asymmetry": 0.85, "Vzz_axis": "at 41° to its shortest bond (to O)", "isotope": "23Na", "quadrupole_coupling_size_MHz": 2.66, "highest_NQR_line_MHz": 1.48}, "Pt1": {"Vzz_1e21_V_per_m2": null}, "Pt2": {"Vzz_1e21_V_per_m2": null}, "O1": {"Vzz_1e21_V_per_m2": -14.7, "asymmetry": 0.48, "isotope": "17O", "quadrupole_coupling_size_MHz": 9.1, "highest_NQR_line_MHz": 2.62}, "O2": {"Vzz_1e21_V_per_m2": -14.6, "asymmetry": 0.49, "isotope": "17O", "quadrupole_coupling_size_MHz": 9.06, "highest_NQR_line_MHz": 2.61}, "O3": {"Vzz_1e21_V_per_m2": -14.4, "asymmetry": 0.48, "isotope": "17O", "quadrupole_coupling_size_MHz": 8.91, "highest_NQR_line_MHz": 2.57}}}, "ground_state": {"method": "r²SCAN", "program": "dft", "energy_above_hull_meV_per_atom": 6, "magnetic_order": "none"}, "notes_on_the_results": {"notes": ["In 10²¹ V/m², Vzz comes out as +1.82 (asymmetry 0.75) at Pt1 and +1.92 (asymmetry 0.34) at Pt2. That isn't given as a value, since it's what is left of large parts that cancel, on which our codes have disagreed.", "Where the asymmetry is near 1, Vzz's sign and axis say little.", "The remaining notes are on the crystal's structure and ground state.", "The crystal lies 6 meV per atom above another structure of this formula, a measured one (COD 1539411) in space group Fddd."]}, "run_times": {"this_property": ["r²SCAN single point with electric field gradients (24 atoms, 144 k-points): 9 s on 16 vCPUs (AMD EPYC)."]}}